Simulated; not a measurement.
{"formula": "Cu2SiS3", "space_group": "Fdd2", "property": "refractive index and optical absorption", "method": {"name": "r²SCAN by independent particles, moved to HSE06's gap, without excitons, local fields, phonons or spin–orbit coupling", "program": "dft", "known_error": "In our tests on 54 crystals with direct gaps over 1.2 eV, it missed the refractive index measured below the gap by 3% on average, while Abbe numbers were about a quarter too high, and absorption near the edge was often only half the measured."}, "notes": ["The onsets share the error of HSE06's gap. In our tests on 80 compounds of Cu or Ag, HSE06 missed the measured gap by 0.35 eV on average, and was usually too narrow.", "The remaining notes are on the crystal's structure and ground state.", "r²SCAN puts Cu's and Ag's filled d levels too high, so such a compound's gap is typically 0.6 to 1.1 eV too narrow, and can close."], "structure": {"cell": {"a": 7.361, "b": 22.199, "c": 10.246}, "sites": [["Cu", "8a", 0, 0, 0], ["Cu", "8a", 0, 0, 0.4956], ["Cu", "16b", 0.0045, 0.1707, 0.4965], ["Si", "16b", 0.0182, 0.3338, 0.4975], ["S", "16b", 0.0034, 0.2429, 0.8784], ["S", "16b", 0.0082, 0.0852, 0.3734], ["S", "16b", 0.0122, 0.4145, 0.368]], "relaxed_in": "r²SCAN", "starting_structure": "a calculated one from the Alexandria database"}, "values": {"refractive_index_at_long_wavelengths": 2.68, "electronic_permittivity": 7.16, "refractive_index_at_589_nm": 2.92, "refractive_index_at_589_nm_by_polarisation": {"along a": 2.94, "along b": 2.9, "along c": 2.93}, "birefringence_at_long_wavelengths": 0.008, "birefringence_at_589_nm": 0.037, "abbe_number": null, "onset_of_direct_absorption_at_1_per_μm_eV": 2.41, "onset_above_band_gap_eV": 0.26, "onset_of_direct_absorption_at_10_per_μm_eV": 3.07, "direct_absorption_at_589_nm_per_μm": 0, "efficiency_of_an_ideal_solar_cell_0.5_μm_thick_by_direct_absorption_percent": 14.0}, "ground_state": {"method": "r²SCAN", "program": "dft", "energy_above_hull_meV_per_atom": 10, "magnetic_order": "none"}, "notes_on_the_results": {"notes": ["Every transition is moved up by 0.83 eV, which makes the least direct gap 2.15 eV, as in HSE06. That is also its band gap.", "The transition across r²SCAN's least direct gap, at Γ, is weak: its Kane energy 2|p|²/m is 0.44 eV, as a mean over polarisations (0.00 along a, 0.00 along b and 1.3 along c). The first transition at that point whose mean Kane energy is 1 eV or more lies 0.25 eV higher.", "Some polarisation reaches 1 per μm at 2.26 eV, and at 2.43 eV all of them do, a spread of 0.16 eV. By axis, it is first reached at 2.41 eV along a, 2.43 eV along b and 2.26 eV along c.", "Up to 9 eV, the mean ε₂, smoothed by 0.1 eV, has peaks of 8.7 at 5.0 eV and 8.1 at 8.6 eV.", "The mean index rises by 0.2782 from 656 to 486 nm, for an Abbe number of 6.9, which doesn't count, since the crystal absorbs at or near those wavelengths.", "Sunlight (AM1.5G) offers 11.5 mA/cm² above the band gap of 2.15 eV, of which a film 500 nm thick on a mirror, with no reflection at its front, absorbs 8.3. With only the radiative loss of a perfect absorber with that gap, a film's efficiency would be 14.0%."]}, "run_times": {"this_property": ["HSE06 single point with band energies (24 atoms, 48 k-points, bands at 2 k-points): 55 s on 32 vCPUs (AMD EPYC).", "r²SCAN single point with independent-particle optics (24 atoms, 48 k-points, 24-point k-mesh for the optics, 204 bands, k·p interpolation between the k-points): 2.0 min on 4 vCPUs (AMD EPYC).", "r²SCAN single point with independent-particle optics (24 atoms, 48 k-points, 1 k-point for the optics, 33 empty bands): 66 s on 4 vCPUs (AMD EPYC).", "Together these used 42 vCPU-minutes."]}}